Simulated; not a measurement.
{"material": "amorphous Al₀.₅Ti₀.₅O₁.₅N₀.₁₇ on monolayer WSe₂", "family": "amorphous insulators on monolayer channels", "design": {"channel": "WSe2", "host": "Al", "guest": "Ti", "share": 0.5, "nitrogen": 0.1}, "what": "one cell of amorphous Al₀.₅Ti₀.₅O₁.₅N₀.₁₇", "formula": "Al21Ti21N7O63", "method": "Quenched from the melt with the learned potential PET-MAD, which also gave the vibrations, and relaxed with its cell in r²SCAN (our DFT code). The gap with vibrations is from one snapshot, so its difference from the gap at rest is noisy. A gap is at Γ. It passes over one filled level for every 20 anions, and up to as many empty ones that are spread over fewer than ten atoms. The optical permittivity is from r²SCAN in VASP.", "check_against_measurements": {"summary": "This method failed its check, against 20 barriers for holes by photoemission on MoS₂ and WS₂ of one or more layers. A change of insulator was 1.31 eV off (root mean square), where 0.5 was allowed and predicting no change gives 1.28. The values were 1.0 eV off, and the worst, one each of TiO₂ and ZnO, 2.5 eV. Three changes of channel on silica were 0.95 eV off, against 0.57. Six conduction edges by internal photoemission were from 0.4 eV too low to 1.4 eV too high. These figures are from before hydrogen was tethered to the anions in the melt. The channel's gap, which the barrier for electrons subtracts, is unchecked, as are the density, the permittivity and the bonds.", "properties": {}}, "caveats": ["By our own rule, a cell is partly crystallised if its cations' strongest Bragg peak is over half a perfect crystal's. Glassy ones have 0.15 to 0.4 of it, and some lie between.", "The hybrid's gaps of these glasses can miss those of real films by about 2 eV either way. Silica's is 9.9 eV against a measured 8.9 (Afanas'ev and Stesmans, 2000)."], "quench_ps": 14.1, "partly_crystallised": false, "density_g_cm3": 3.265, "optical_permittivity_zz": 3.784, "gap_ev": {"r2scan": 2.647, "hse06": 3.824, "dielectric_dependent_pbe0": 4.729, "dielectric_dependent_pbe0_with_vibrations": 4.84}, "cations": {"Al": {"anions_around": 4.476, "median_bond_angstrom": 1.813}, "Ti": {"anions_around": 5.381, "median_bond_angstrom": 1.955}}, "largest_force_left_ev_angstrom": 0.056, "structure_from_learned_potential": {"lattice_angstrom": [[11.091, 0.0, 0.0], [0.0, 11.091, 0.0], [0.0, 0.0, 11.091]], "sites_fractional": [["O", 0.2559, 0.8599, 0.8921], ["Al", 0.719, 0.3658, 0.2556], ["Al", 0.7394, 0.4241, 0.5449], ["Al", 0.1483, 0.8987, 0.6061], ["Ti", 0.8896, 0.8767, 0.8224], ["O", 0.208, 0.0226, 0.6889], ["O", 0.5873, 0.3666, 0.5957], ["O", 0.4351, 0.1901, 0.6657], ["Ti", 0.2119, 0.4057, 0.7741], ["N", 0.3573, 0.0672, 0.8896], ["O", 0.2188, 0.6391, 0.0604], ["Ti", 0.8062, 0.729, 0.56], ["Al", 0.4972, 0.0375, 0.277], ["O", 0.2222, 0.2411, 0.0471], ["O", 0.8128, 0.424, 0.139], ["O", 0.187, 0.2396, 0.7918], ["O", 0.502, 0.648, 0.4054], ["O", 0.6563, 0.5786, 0.2047], ["O", 0.3842, 0.5713, 0.5864], ["Al", 0.4921, 0.1533, 0.8144], ["Ti", 0.3471, 0.5822, 0.38], ["Ti", 0.7483, 0.5839, 0.8117], ["Al", 0.7964, 0.0932, 0.2109], ["Al", 0.3591, 0.1692, 0.0206], ["O", 0.8885, 0.4391, 0.45], ["O", 0.752, 0.7438, 0.3935], ["Ti", 0.0389, 0.5006, 0.5178], ["O", 0.7241, 0.6779, 0.9536], ["O", 0.7357, 0.802, 0.1531], ["Al", 0.5912, 0.2036, 0.0839], ["O", 0.8727, 0.701, 0.7513], ["Ti", 0.9457, 0.4245, 0.7967], ["O", 0.961, 0.1123, 0.4943], ["O", 0.8201, 0.4517, 0.6933], ["O", 0.5616, 0.9053, 0.3305], ["O", 0.0034, 0.2597, 0.0746], ["Ti", 0.579, 0.9157, 0.6566], ["N", 0.5751, 0.9994, 0.8043], ["Ti", 0.0496, 0.6861, 0.7099], ["O", 0.7144, 0.5876, 0.5453], ["Ti", 0.8581, 0.3124, 0.0114], ["O", 0.516, 0.8352, 0.9855], ["Al", 0.0286, 0.9665, 0.0621], ["Ti", 0.427, 0.4114, 0.6087], ["O", 0.5948, 0.5569, 0.7801], ["O", 0.7901, 0.996, 0.3454], ["O", 0.0681, 0.2122, 0.3177], ["N", 0.4353, 0.8432, 0.695], ["Ti", 0.2177, 0.3243, 0.4364], ["Al", 0.1333, 0.2848, 0.1797], ["O", 0.6502, 0.0509, 0.5635], ["O", 0.9163, 0.0331, 0.1401], ["O", 0.6724, 0.4347, 0.3901], ["O", 0.1119, 0.4443, 0.174], ["O", 0.2702, 0.2895, 0.2794], ["Al", 0.2709, 0.173, 0.6536], ["Ti", 0.7336, 0.0853, 0.8558], ["O", 0.7751, 0.2509, 0.5326], ["O", 0.8163, 0.2392, 0.2883], ["O", 0.7539, 0.9215, 0.9229], ["O", 0.0947, 0.0648, 0.9441], ["O", 0.3409, 0.9777, 0.291], ["N", 0.5736, 0.3388, 0.1835], ["O", 0.8576, 0.0345, 0.7615], ["Ti", 0.4438, 0.2881, 0.2921], ["O", 0.4956, 0.2342, 0.9562], ["O", 0.9501, 0.6309, 0.1083], ["Al", 0.6701, 0.8207, 0.0137], ["Ti", 0.4356, 0.9065, 0.8648], ["Al", 0.3516, 0.7047, 0.6721], ["N", 0.0799, 0.4983, 0.688], ["O", 0.1826, 0.5013, 0.4317], ["O", 0.2743, 0.7181, 0.3365], ["O", 0.265, 0.3433, 0.615], ["O", 0.3436, 0.6449, 0.8244], ["O", 0.133, 0.9067, 0.1683], ["Al", 0.2086, 0.0057, 0.8519], ["Ti", 0.6499, 0.6062, 0.3793], ["Al", 0.6215, 0.2066, 0.605], ["Ti", 0.8131, 0.0297, 0.506], ["O", 0.3919, 0.3789, 0.4427], ["O", 0.3821, 0.4204, 0.7852], ["O", 0.6903, 0.7962, 0.6625], ["O", 0.2024, 0.7466, 0.6278], ["N", 0.8496, 0.4865, 0.9235], ["O", 0.1161, 0.4251, 0.9142], ["O", 0.5056, 0.1702, 0.3785], ["O", 0.0299, 0.8608, 0.7072], ["O", 0.0936, 0.6615, 0.8624], ["O", 0.6395, 0.0786, 0.1788], ["Al", 0.1034, 0.093, 0.4231], ["Al", 0.5237, 0.4967, 0.1493], ["Al", 0.4608, 0.5392, 0.8623], ["Ti", 0.9152, 0.2722, 0.4302], ["O", 0.6497, 0.2044, 0.7637], ["O", 0.138, 0.9365, 0.4466], ["O", 0.4897, 0.5341, 0.0087], ["O", 0.4322, 0.1509, 0.1608], ["N", 0.7452, 0.1932, 0.0012], ["O", 0.3995, 0.5037, 0.2489], ["Al", 0.0953, 0.2293, 0.9382], ["Al", 0.7046, 0.8638, 0.2939], ["O", 0.9795, 0.8635, 0.9484], ["O", 0.2269, 0.1602, 0.4968], ["Al", 0.2334, 0.7104, 0.9223], ["Ti", 0.091, 0.544, 0.0554], ["Ti", 0.2249, 0.8756, 0.2973], ["Ti", 0.7997, 0.5914, 0.0845], ["O", 0.9682, 0.6552, 0.5445], ["O", 0.8653, 0.8887, 0.5431], ["O", 0.0589, 0.3274, 0.5134], ["O", 0.9476, 0.2722, 0.8545]]}, "structure_after_r2scan": {"lattice_angstrom": [[11.091, 0.102, 0.113], [0.102, 11.189, -0.138], [0.113, -0.138, 10.98]], "sites_fractional": [["O", 0.2571, 0.8619, 0.8969], ["Al", 0.7151, 0.3665, 0.2574], ["Al", 0.7396, 0.4261, 0.5442], ["Al", 0.1508, 0.8972, 0.603], ["Ti", 0.8898, 0.8741, 0.8194], ["O", 0.2097, 0.0207, 0.6875], ["O", 0.5889, 0.3655, 0.6004], ["O", 0.4348, 0.1884, 0.6672], ["Ti", 0.2094, 0.4061, 0.777], ["N", 0.3579, 0.0657, 0.8886], ["O", 0.2145, 0.6412, 0.0646], ["Ti", 0.8128, 0.7296, 0.5587], ["Al", 0.4982, 0.0305, 0.2677], ["O", 0.2183, 0.241, 0.0474], ["O", 0.8046, 0.43, 0.1406], ["O", 0.1869, 0.241, 0.793], ["O", 0.4965, 0.6526, 0.4158], ["O", 0.646, 0.5825, 0.2103], ["O", 0.3833, 0.5688, 0.592], ["Al", 0.4929, 0.1517, 0.8134], ["Ti", 0.342, 0.5885, 0.3868], ["Ti", 0.7472, 0.5851, 0.8052], ["Al", 0.7918, 0.0933, 0.2056], ["Al", 0.3566, 0.1692, 0.0203], ["O", 0.8878, 0.4347, 0.4458], ["O", 0.7504, 0.7424, 0.3939], ["Ti", 0.0357, 0.4967, 0.5173], ["O", 0.7201, 0.6799, 0.949], ["O", 0.7439, 0.7884, 0.1482], ["Al", 0.5882, 0.2057, 0.0827], ["O", 0.879, 0.6975, 0.751], ["Ti", 0.9436, 0.4242, 0.7969], ["O", 0.9604, 0.1126, 0.4919], ["O", 0.8211, 0.45, 0.6901], ["O", 0.565, 0.9003, 0.3172], ["O", 0.9992, 0.265, 0.0757], ["Ti", 0.5855, 0.9175, 0.6596], ["N", 0.5775, 0.0001, 0.8073], ["Ti", 0.0558, 0.6846, 0.7072], ["O", 0.7178, 0.5915, 0.55], ["Ti", 0.8547, 0.3186, 0.0126], ["O", 0.5182, 0.8444, 0.9944], ["Al", 0.0286, 0.9659, 0.0571], ["Ti", 0.4282, 0.4114, 0.6117], ["O", 0.5938, 0.557, 0.7769], ["O", 0.7899, 0.9927, 0.3362], ["O", 0.0619, 0.201, 0.31], ["N", 0.4444, 0.8422, 0.697], ["Ti", 0.2233, 0.3274, 0.4427], ["Al", 0.1284, 0.2851, 0.1818], ["O", 0.655, 0.051, 0.5624], ["O", 0.91, 0.0331, 0.1282], ["O", 0.6704, 0.4396, 0.3935], ["O", 0.1081, 0.4445, 0.1816], ["O", 0.2661, 0.2905, 0.2827], ["Al", 0.2721, 0.1707, 0.6539], ["Ti", 0.7355, 0.0849, 0.8594], ["O", 0.7758, 0.2531, 0.53], ["O", 0.8109, 0.2385, 0.2844], ["O", 0.7552, 0.9249, 0.9266], ["O", 0.094, 0.0651, 0.9424], ["O", 0.3429, 0.9717, 0.2827], ["N", 0.5683, 0.3388, 0.1896], ["O", 0.8598, 0.0323, 0.7631], ["Ti", 0.4418, 0.2776, 0.2948], ["O", 0.492, 0.2337, 0.9568], ["O", 0.9457, 0.6271, 0.1085], ["Al", 0.6727, 0.823, 0.0131], ["Ti", 0.4379, 0.9066, 0.8699], ["Al", 0.3579, 0.7065, 0.6771], ["N", 0.0776, 0.496, 0.6879], ["O", 0.1855, 0.5005, 0.4379], ["O", 0.267, 0.7218, 0.3412], ["O", 0.267, 0.3423, 0.6184], ["O", 0.3538, 0.6544, 0.8322], ["O", 0.1304, 0.9081, 0.1651], ["Al", 0.2111, 0.0041, 0.8506], ["Ti", 0.645, 0.6094, 0.3848], ["Al", 0.63, 0.2076, 0.6068], ["Ti", 0.8159, 0.0274, 0.498], ["O", 0.397, 0.3754, 0.4444], ["O", 0.3779, 0.4253, 0.7904], ["O", 0.7044, 0.804, 0.6719], ["O", 0.2104, 0.7486, 0.6285], ["N", 0.8431, 0.4891, 0.9223], ["O", 0.1104, 0.4279, 0.918], ["O", 0.5042, 0.1602, 0.3758], ["O", 0.0285, 0.8581, 0.7], ["O", 0.1032, 0.6624, 0.8574], ["O", 0.6372, 0.0769, 0.1693], ["Al", 0.1058, 0.0939, 0.4219], ["Al", 0.5182, 0.497, 0.1559], ["Al", 0.4622, 0.5405, 0.8656], ["Ti", 0.9168, 0.2691, 0.4231], ["O", 0.6506, 0.2014, 0.7657], ["O", 0.141, 0.9391, 0.4445], ["O", 0.4942, 0.5265, 0.0109], ["O", 0.4292, 0.1488, 0.1596], ["N", 0.7439, 0.2008, 0.0015], ["O", 0.3898, 0.5131, 0.2513], ["Al", 0.0919, 0.228, 0.9384], ["Al", 0.7104, 0.8574, 0.2902], ["O", 0.9818, 0.8602, 0.9439], ["O", 0.2273, 0.1611, 0.4962], ["Al", 0.2337, 0.7139, 0.9281], ["Ti", 0.0903, 0.5426, 0.0623], ["Ti", 0.2247, 0.875, 0.2918], ["Ti", 0.793, 0.5985, 0.0855], ["O", 0.9722, 0.6541, 0.5395], ["O", 0.8694, 0.8873, 0.5314], ["O", 0.0601, 0.326, 0.5076], ["O", 0.9478, 0.274, 0.8545]]}, "run_times": ["r²SCAN and HSE06 on the channel in our DFT code, 2 runs (3 to 12 atoms): 24 to 45 s each on 16 vCPUs (AMD EPYC, Intel Xeon).", "melt, quench and vibrations of the glass with PET-MAD, 6 runs (112 atoms): 2,227 to 2,305 s each on 4 vCPUs (AMD EPYC).", "r²SCAN relaxation of the glass in our DFT code, 6 runs (112 atoms): 220 to 938 s each on 16 vCPUs (AMD EPYC).", "levels of the glass in our DFT code, once with HSE06 and twice with dielectric-dependent PBE0, 6 runs (112 atoms): 280 to 652 s each on 16 vCPUs (AMD EPYC).", "melt and quench of the film with PET-MAD, 16 runs (145 atoms): 2,297 to 2,906 s each on 4 vCPUs (AMD EPYC, Intel Xeon).", "relaxation of the sheet on the film with PET-MAD and D3, 16 runs (181 atoms): 449 to 1,106 s each on 4 vCPUs (AMD EPYC, Intel Xeon).", "r²SCAN+rVV10 relaxation of the stack in our DFT code, 16 runs (181 atoms): 94 to 203 s each on 16 vCPUs (AMD EPYC, Intel Xeon)."]}